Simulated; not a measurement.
{"formula": "InSn2Sb", "space_group": "I-42d", "property": "orbital make-up of the electronic states", "method": {"name": "r²SCAN+rVV10, with Löwdin's projections of the states", "program": "our DFT code", "known_error": "In our tests on 61 crystals, our DFT code and VASP agreed within 0.05 eV on a centre and 1 point on a share nine times in ten, but another choice of orbitals often changes a share by 10 to 60% of itself, and typically moves a centre by 0.1 eV, or by 0.3 for an early metal's d and 0.7 for a metal's p."}, "notes": ["Our DFT code projects the states on free atoms' orbitals, made orthogonal by Löwdin's method, and our own script averages over energy, so counts and shares are approximate.", "A shell's centre is the mean energy of the middle 80% of its filled states, over all its element's atoms, and its marks are the means around their 10% and 90% points. Its count includes its share of the bonds, so a formally empty shell has one too.", "Energies are from the Fermi level, and states are counted down to −17 eV. A shell may have gaps between its marks, so its centre is a mean and needn't be a level. Weight in a distant band can pull a mark far out, and the centre too.", "Densities of states are of both spins, and are converged to about 5%, except beside narrow peaks and in dips. Those at the Fermi level are averaged over about 0.1 eV, so beside a steep edge they take in its tail.", "The rest of the states lies in shells that aren't named, such as most elements' outer s, or in no orbital, as between the atoms.", "These states are calculated without spin–orbit coupling, which would split In 5p, Sb 5p and Sn 5p."], "caution": "The crystal's structure or ground state is in some doubt; see the notes after the results.", "values": {"filled_shells": {"In 5s": {"electrons_per_atom": 1.1, "centre_eV": -6.17, "lower_mark_eV": -8.8, "upper_mark_eV": -3.2}, "In 5p": {"electrons_per_atom": 2.0, "centre_eV": -3.13, "lower_mark_eV": -8.2, "upper_mark_eV": -0.9}, "Sn 5s": {"electrons_per_atom": 1.4, "centre_eV": -7.72, "lower_mark_eV": -10.5, "upper_mark_eV": -4.0}, "Sn 5p": {"electrons_per_atom": 2.5, "centre_eV": -3.0, "lower_mark_eV": -7.7, "upper_mark_eV": -1.0}, "Sb 5s": {"electrons_per_atom": 1.6, "centre_eV": -10.05, "lower_mark_eV": -11.2, "upper_mark_eV": -5.9}, "Sb 5p": {"electrons_per_atom": 3.3, "centre_eV": -3.38, "lower_mark_eV": -7.4, "upper_mark_eV": -1.4}}, "states_at_the_fermi_level_per_eV_per_atom": 0.015, "mean_states_per_eV_per_atom_in_ranges_from_the_fermi_level": {"−1.5 to 0 eV": 0.35, "−0.3 to 0 eV": 0.049, "0 to 0.3 eV": 0.022, "0 to 1.5 eV": 0.4}, "shares_at_the_fermi_level_percent": {"Sn 5p": 44, "In 5p": 23, "Sb 5p": 21, "Sn 5s": 6, "Sb 5s": 3, "In 5s": 2, "the rest": 2}, "states_at_the_fermi_level_per_eV_per_atom_of_its_element": {"In 5s": 0.001, "In 5p": 0.013, "Sn 5s": 0.002, "Sn 5p": 0.013, "Sb 5s": 0.002, "Sb 5p": 0.012}}, "structure": {"cell": {"a": 6.555, "c": 13.112}, "sites": [["In", "4a", 0, 0, 0], ["Sn", "8d", 0.2428, 0.25, 0.125], ["Sb", "4b", 0, 0, 0.5]], "relaxed_in": "r²SCAN+rVV10", "starting_structure": "a calculated one from the Alexandria database"}, "ground_state": {"method": "r²SCAN+rVV10", "program": "our DFT code", "energy_above_hull_meV_per_atom": 114, "magnetic_order": "none"}, "notes_on_the_results": {"notes": ["Within 1.5 eV of the Fermi level the density of states, per eV and atom and averaged over about 0.1 eV, is highest (0.84) at +1.10 eV. Within 1.5 eV of the Fermi level it is lowest (0.007) at +0.05 eV.", "The remaining notes are on the crystal's structure and ground state.", "The ground state's bands, in r²SCAN+rVV10, touch or overlap only slightly, and that functional can close a real gap."]}, "run_times": {"this_property": ["Our DFT code, r²SCAN+rVV10 single point with density of states (8 atoms, 6×6×6 k-mesh, 11×11×11 k-mesh for the density of states): 34 s on 16 vCPUs (AMD EPYC)."]}}